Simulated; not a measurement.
{"formula": "La3AmZr4O14", "space_group": "R-3m", "property": "orbital make-up of the electronic states", "method": {"name": "r²SCAN, with Löwdin's projections of the states", "program": "our DFT code", "known_error": "In our tests on 61 crystals, our DFT code and VASP agreed within 0.05 eV on a centre and 1 point on a share nine times in ten, but another choice of orbitals often changes a share by 10 to 60% of itself, and typically moves a centre by 0.1 eV, or by 0.3 for an early metal's d and 0.7 for a metal's p."}, "notes": ["Our DFT code projects the states on free atoms' orbitals, made orthogonal by Löwdin's method, and our own script averages over energy, so counts and shares are approximate.", "A shell's centre is the mean energy of the middle 80% of its filled states, over all its element's atoms, and its marks are the means around their 10% and 90% points. Its count includes its share of the bonds, so a formally empty shell has one too.", "What a shell has below the lowest energy that is counted, as in the 2s bands of N, O and F, is left out, so its count can be short.", "Energies are from the valence-band top, and states are counted down to −12 eV. A shell may have gaps between its marks, so its centre is a mean and needn't be a level. Weight in a distant band can pull a mark far out, and the centre too.", "In reality the 5f states of Am are much changed by spin–orbit coupling and by correlation, which are left out, so their figures are only a rough guide.", "The shares of the highest filled and the lowest empty state are means over any states that are degenerate with them. Those within 0.3 eV can differ, since a flatter band nearby can outweigh that state.", "The rest of the states lies in shells that aren't named, such as most elements' outer s, or in no orbital, as between the atoms. Most metals' empty p shells aren't projected on, so their neighbours' counts and shares take in part of that weight.", "The d shells of La and Am are wide enough to take in part of the neighbours' states, so their weight in the filled states can be too high.", "The f shell of La is empty in the free atom, so its count is mixed in from other states, and its weight in the filled states depends much on the projection.", "The remaining notes are on the crystal's structure and ground state.", "Nearly all the compounds of Am from which the hull is built are copies of like elements' compounds, so a missing competing phase is likelier than usual.", "A partly filled 5f shell has several states in r²SCAN, and a calculation can end in one that is up to 0.1 eV per atom above the lowest, with another gap and another ranking of the magnetic orders. In our tests against measurement, r²SCAN bound trivalent americium too weakly, by about 0.8 eV for each Am atom, and tetravalent by 0.4. So it can make americium divalent where it really isn't.", "The ground state's moments on americium are the spins alone, without the orbital moments that spin–orbit coupling brings. In trivalent americium, the usual kind, the orbital moment cancels the spin, so americium may really have no moment.", "r²SCAN puts the filled 5f levels of americium too high and the empty ones too low, so the real gap may be much wider than r²SCAN's, as it was by 1.5 to 2 eV in our tests of three dioxides.", "With spin–orbit coupling a gap in r²SCAN is usually too narrow, so it needn't be nearer the real one than the gap without.", "r²SCAN can choose the wrong magnetic order, or give one to a crystal that really has none."], "caution": "The crystal's structure or ground state is in some doubt; see the notes after the results.", "values": {"filled_shells": {"La 5d": {"electrons_per_atom": 1.1, "centre_eV": -4.17, "lower_mark_eV": -5.2, "upper_mark_eV": -2.7}, "La 4f": {"electrons_per_atom": 0.2, "centre_eV": -3.13, "lower_mark_eV": -4.5, "upper_mark_eV": -2.2}, "Am 6d": {"electrons_per_atom": 1.0, "centre_eV": -4.2, "lower_mark_eV": -5.2, "upper_mark_eV": -2.8}, "Am 5f": {"electrons_per_atom": 6.2, "centre_eV": -0.64, "lower_mark_eV": -2.3, "upper_mark_eV": -0.1}, "Zr 4d": {"electrons_per_atom": 1.7, "centre_eV": -4.56, "lower_mark_eV": -5.4, "upper_mark_eV": -3.1}, "O 2p": {"electrons_per_atom": 4.9, "centre_eV": -3.56, "lower_mark_eV": -5.1, "upper_mark_eV": -2.3}}, "shares_within_0.3_eV_of_the_valence_band_top_percent": {"Am 5f": 88, "O 2p": 8, "La 5d": 2, "La 4f": 1, "the rest": 1}, "shares_within_0.3_eV_of_the_conduction_band_bottom_percent": {"Am 5f": 84, "O 2p": 11, "La 5d": 2, "La 4f": 1, "the rest": 3}, "shares_of_the_highest_filled_state_percent": {"Am 5f": 86, "O 2p": 10, "La 4f": 1, "La 5d": 1, "the rest": 2}, "shares_of_the_lowest_empty_state_percent": {"Am 5f": 85, "O 2p": 10, "La 5d": 2, "the rest": 3}, "other_spins_edge_below_the_valence_band_top_eV": 1.89, "other_spins_edge_above_the_conduction_band_bottom_eV": 1.63, "top_and_bottom_have_opposite_spins": false}, "structure": {"cell": {"a": 7.62, "c": 18.666}, "sites": [["La", "9d", 0.5, 0, 0.5], ["Am", "3a", 0, 0, 0], ["Zr", "3b", 0, 0, 0.5], ["Zr", "9e", 0.5, 0, 0], ["O", "6c", 0, 0, 0.1222], ["O", "18h", 0.1381, 0.8619, 0.444], ["O", "18h", 0.1389, 0.8611, 0.694]], "relaxed_in": "r²SCAN", "starting_structure": "a guess, made by putting other elements into another crystal's structure, with its cell estimated from like compounds, by learned potentials and a fit to DFT's volumes"}, "ground_state": {"method": "r²SCAN", "program": "our DFT code", "energy_above_hull_meV_per_atom": 1, "magnetic_order": "ferromagnetic", "kind_of_order_is_decided_in_this_method": false}, "notes_on_the_results": {"notes": ["The remaining notes are on the crystal's structure and ground state.", "The magnetic order is undecided, since the lowest states are too close to rank with confidence. The spins lie 7.6 Å or more apart and hardly couple, so they would be paramagnetic at all but the lowest temperatures."]}, "run_times": {"this_property": ["Our DFT code, r²SCAN single point with density of states (22 atoms, 5×5×5 k-mesh, 9×9×9 k-mesh for the density of states, spin-polarised): 2.6 min on 16 vCPUs (Intel Xeon)."]}}